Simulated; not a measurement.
{"formula": "AgGa2AsSe2", "space_group": "I-4m2", "property": "Bader charges", "method": {"name": "r²SCAN+rVV10, with Bader's analysis of the density", "program": "our DFT code", "known_error": "In our tests on over 100 crystals, our DFT code's and VASP's mean charges of an element differed by 0.01 e in the median, and by about 0.3 e at most, in perchlorates, where our DFT code's match a calculation with all the electrons."}, "notes": ["A Bader charge is not an oxidation state: in a salt it's usually smaller, and in an alloy it also counts how the atoms share the space.", "Our own script averages the atoms' charges, and gives any maximum of the density on a bond between two like atoms of a non-metal or metalloid to those atoms.", "The remaining notes are on the crystal's structure and ground state.", "r²SCAN+rVV10 puts Cu's and Ag's filled d levels too high, so such a compound's gap is typically 0.6 to 1.1 eV too narrow, and can close."], "values": {"mean_charges_e": {"Ag": 0.33, "Ga": 0.93, "As": -0.74, "Se": -0.72}, "mean_basin_volumes_Å3": {"Ag": 23.3, "Ga": 15.6, "As": 28.2, "Se": 30.2}}, "structure": {"cell": {"a": 3.963, "c": 18.236}, "sites": [["Ag", "2a", 0, 0, 0], ["Ga", "4e", 0, 0, 0.3273], ["As", "2c", 0, 0.5, 0.25], ["Se", "4f", 0, 0.5, 0.5946]], "relaxed_in": "r²SCAN+rVV10", "starting_structure": "a calculated one, made by putting other elements into a structure from the Materials Project or the Crystallography Open Database and relaxing it with the learned potential PET-OMat"}, "ground_state": {"method": "r²SCAN+rVV10", "program": "our DFT code", "energy_above_hull_meV_per_atom": 24, "magnetic_order": "none"}, "run_times": {"this_property": ["Our DFT code, r²SCAN+rVV10 single point with Bader charges (6 atoms, 256 k-points): 15 s on 4 vCPUs (AMD EPYC)."]}}